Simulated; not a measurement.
{"formula": "SrCuSb", "space_group": "P6_3/mmc", "property": "point defect", "of": {"defect": "interstitial Sr"}, "method": {"name": "r²SCAN+rVV10 supercell at one k-point, searched from several starting structures in PBEsol, corrected for its size, and set against HSE06's band edges", "program": "VASP 6.6.1, with our DFT code for the band edges and the permittivity, and pydefect 0.10.1 for the correction", "known_error": "This sort of defect wasn't checked systematically, but donors' levels deeper than 0.1 eV were 0.4 eV from measured ones on average, and anion vacancies' 0.6 eV; formation energies were 0.5 eV off for Schottky and Frenkel pairs, nearly all in halides, and a like calculation of neutral oxygen vacancies was 0.8 eV off; those tests had no host whose gap r²SCAN closes."}, "caution": "Some of these results are doubtful; see the notes after them.", "values": {"host_band_gap_eV": 0.4, "stable_charges": [2, 1, 0], "further_charges_may_be_stable": true, "transition_levels": [{"charges": "+2/+1", "above_valence_band_eV": 0.04, "below_conduction_band_eV": 0.37}, {"charges": "+1/0", "above_valence_band_eV": 0.3, "below_conduction_band_eV": 0.1, "kind": "probably a shallow donor"}], "formation_energy_with_fermi_level_at_valence_band_top_eV": {"+2": 4.82, "+1": 4.86, "0": 5.16}, "formation_energy_with_fermi_level_in_mid_gap_eV": 5.06, "growth_for_these_energies": {"favours_the_defect": "most", "chemical_potentials_from_elements_at_0_K_eV": {"Sr": -1.35}, "in_equilibrium_with": ["elemental Cu", "solid Sr₄Sb₃ from OQMD"]}, "opposite_growth": {"chemical_potentials_from_elements_at_0_K_eV": {"Sr": -2.44}, "in_equilibrium_with": ["solid SrCu₂Sb₂ from the Materials Project"], "adds_to_formation_energy_eV": 1.09}, "unpaired_electrons": {"+2": 0, "+1": 1, "0": 0}}, "structure": {"cell": {"a": 4.494, "c": 8.806}, "sites": [["Sr", "2a", 0, 0, 0], ["Cu", "2c", "1/3", "2/3", 0.25], ["Sb", "2d", "1/3", "2/3", 0.75]], "relaxed_in": "r²SCAN+rVV10", "starting_structure": "a calculated one from the Materials Project"}, "ground_state": {"method": "r²SCAN+rVV10", "program": "our DFT code", "energy_above_hull_meV_per_atom": 0, "magnetic_order": "none"}, "notes_on_the_results": {"notes": ["Charges from +2 to 0 were calculated, in a supercell of 48 atoms whose images lie 11.8 Å apart. There, at one mean-value k-point, away from Γ, VASP relaxed seven defect structures with PBEsol, and then, with r²SCAN+rVV10, the best at each charge that the defect held. A relaxation stops, often at its first step in the second functional, once it is predicted to gain under 4 meV more in the first or 8 meV in the second, and that gain is counted. One that runs out of steps may have up to 50 meV left. The size correction (after Kumagai and Oba) uses a static permittivity of 16.2 to 18.4 by axis. That permittivity may not be converged.", "Aligned by the mean electrostatic potential, HSE06's valence-band top lies 0.24 eV below r²SCAN+rVV10's, and its conduction-band bottom 0.13 eV above r²SCAN+rVV10's, whose gap is 0.03 eV with the supercell's settings. Since its bands meet or nearly do, r²SCAN+rVV10's edges needn't be the same states as HSE06's, so whatever rests on them is rough. Spin–orbit coupling is left out, and may narrow that gap by up to a few tenths of an eV. Unless it is said below, a deep level stays put while those edges move, so its depth changes by that edge's shift.", "At a charge of +1 and 0 the electron has a wide orbital made of the band's own states, so that electron's energy is counted from the conduction-band bottom, and moves with it from r²SCAN to HSE06.", "At a charge of +2, it has 1 Cu at 2.82 Å, 4 Sb at 3.04 to 3.09 Å and 3 Sr at 3.13 Å, and one Cu atom has moved 1.4 Å away from it. At a charge of +1, with one unpaired electron and 39% of the atoms' spin on three Sr and one Cu, it has 1 Cu at 2.84 Å, 3 Sr at 3.07 to 3.13 Å and 4 Sb at 3.07 to 3.10 Å, and one Cu atom has moved 1.4 Å away from it. At a charge of 0, it has 1 Cu at 2.85 Å, 3 Sr at 3.02 to 3.10 Å and 4 Sb at 3.08 to 3.12 Å, and one Cu atom has moved 1.3 Å away from it.", "From its element at 0 K, whatever else that would form, it costs 1.35 eV less.", "No run was made at a negative charge, since the search stops where PBEsol shows no level of the defect's own for more electrons, so such a state isn't ruled out. That near the valence-band top, and at so high a charge, (+2/+1) may not lie in the gap at all, given the error of the correction for the cell's size.", "The level (+1/0) is probably shallow, since nearly all of its depth is the correction for the cell's size. Only its likeliest places were calculated, so a lower one may have been missed. Only the nearest neighbours are listed, so longer bonds may be left out.", "The remaining notes are on the crystal's structure and ground state.", "In r²SCAN+rVV10, a gap as narrow as this crystal's is often half the real one, or less.", "Spin–orbit coupling takes the ground state's density of states at the Fermi level from 0.00 to 0.09 per eV per atom."]}, "run_times": {"this_property": ["Our DFT code, r²SCAN single point, 2 runs (6 atoms): 6 s (75 k-points) and 8 s (405 k-points) on 4 vCPUs (AMD EPYC).", "Our DFT code, r²SCAN single point with band energies, 4 runs (6 atoms, 196 k-points): from 8 s (bands at 12 k-points) to 12 s (bands at 77 k-points) on 4 vCPUs (AMD EPYC), summing to 36 s.", "Our DFT code, HSE06 single point with band energies, 2 runs (6 atoms, 108 k-points): 23 s (bands at 1 k-point) and 45 s (bands at 3 k-points) on 16 vCPUs (AMD EPYC).", "Our DFT code, r²SCAN DFPT Γ-point phonons, permittivity and Born charges with their ground state (6 atoms, 405 k-points, 1,372-point k-mesh for the density and further k-points of its own for the field's response): 2.2 min on 16 vCPUs (AMD EPYC).", "pydefect, finite-size charge corrections, 7 runs: 2 to 3 s each on 4 vCPUs, summing to 17 s.", "Its runs, timed or not, include those on the perfect crystal, and any on an element, but not those behind its hull of competing phases."]}}